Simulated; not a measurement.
{"formula": "Cs2K3PuO6", "space_group": "C2/m", "property": "magnetic ordering temperature, exchange couplings and magnons", "method": {"name": "r²SCAN+U (U = 1 eV on Pu) fit to collinear orders' energies, with a classical Monte Carlo", "program": "The DFT code and UppASD 6.0.2", "known_error": "Our tests had too few crystals with such spins to give its error."}, "notes": ["These values belong to the calculated collinear order, which may well not be the real one, and another order would have others.", "The couplings are from the energies of collinear orders, with the relaxed crystal held. 10 runs were made, in cells of up to 24 atoms. The k-meshes have 18 to 24 points.", "The Curie–Weiss temperature is much rougher than an ordering temperature, and can have the wrong sign where couplings compete.", "With the same couplings, quantum spins S would have mean-field and Curie–Weiss temperatures (S + 1)/S times as large as these classical ones.", "With a U the couplings and magnons may still be too strong. Classical spins order too low, which can hide that in the temperature.", "The remaining notes are on the crystal's structure and ground state.", "With spin–orbit coupling a gap in r²SCAN+U is usually too narrow, so it needn't be nearer the real one than the gap without.", "r²SCAN+U can choose the wrong magnetic order, or give one to a crystal that really has none."], "caution": "Some of these results are doubtful; see the notes after them.", "structure": {"cell": {"a": 7.001, "b": 12.221, "c": 6.353, "beta": 112.86}, "sites": [["Cs", "4g", 0, 0.1693, 0], ["K", "2c", 0, 0, 0.5], ["K", "4h", 0, 0.3496, 0.5], ["Pu", "2b", 0, 0.5, 0], ["O", "4i", 0.3266, 0, 0.1878], ["O", "8j", 0.1844, 0.3833, 0.2086]], "relaxed_in": "r²SCAN+U (U = 1 eV on Pu)", "starting_structure": "a calculated one from the Alexandria database"}, "values": {"curie_temperature_K": null}, "ground_state": {"method": "r²SCAN+U", "program": "dft", "energy_above_hull_meV_per_atom": 29, "magnetic_order": "ferromagnetic", "kind_of_order_is_decided_in_this_method": false}, "notes_on_the_results": {"notes": ["Because of the f moments of Pu, none of the figures below is given as a value.", "They are fitted to E = −Σ J e·e over pairs of unit vectors, so a positive J favours parallel spins. There are 5 couplings, out to 8.5 Å, which take in those of longer bonds. They have as many terms as there are energies, so nothing tests the fit. The spins are Pu 1.0 μB, as their shares of the net moment when all are parallel. Spin–orbit coupling is left out, and the functional describes the f moments of Pu badly, so what follows may be far from the truth. One of the orders lies 0.09 meV per spin below the calculated order.", "The chief couplings in meV, each with the first atom's number of such neighbours: Pu–Pu +0.02 (2 at 6.35 Å), 0.00 (2 at 7.00 Å), 0.00 (4 at 7.04 Å), −0.03 (2 at 7.40 Å), −0.01 (4 at 8.52 Å).", "All of one atom's couplings add up to: Pu −0.07 meV.", "Cooled in UppASD, the model ends in a spiral with a period of about 12 Å, 0.10 meV per spin below this order. In that state the Pu–Pu pairs at 7.40 Å that are parallel in this order have a mean cosine of −0.89, and the Pu–Pu pairs at 8.52 Å that are parallel in this order have a mean cosine of −0.46.", "In a classical Monte Carlo (UppASD) the cooled state orders at 0.28 K, against 0.48 K in mean field. That state isn't the collinear order that was calculated. The Curie–Weiss temperature is −0.29 K for these classical spins.", "The remaining notes are on the crystal's structure and ground state.", "The ground state's moments on plutonium are the spins alone, without the orbital moments that spin–orbit coupling brings. The real moments on plutonium, and their order, may be quite different, or they may vanish.", "The magnetic order is undecided, since the lowest states are too close to rank with confidence."]}, "run_times": {"this_property": ["r²SCAN+U single point, 8 runs (24 atoms, spin-polarised): from 18 s to 40 s (both of those: 24 k-points) on 16 vCPUs (Intel Xeon), summing to 3.5 min.", "r²SCAN+U single point, 2 runs (24 atoms, 18 k-points, spin-polarised): 63 s to 1.8 min each on 4 vCPUs (Intel Xeon).", "UppASD, classical Heisenberg Monte Carlo temperature scan with the model's ground state (1 spin and 7 couplings per cell, supercells of some thousands of spins): 21 s on 16 vCPUs (AMD EPYC).", "Together these used 73 vCPU-minutes."]}}